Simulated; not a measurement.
{"formula": "Pd6CuGa", "space_group": "P4/mmm", "property": "plasma frequency and Fermi velocity", "method": {"name": "r²SCAN", "program": "The DFT code and BoltzTraP2 26.3.1", "known_error": "In our tests on 28 metals, its plasma frequencies missed the measured ones by 13% in the median and were mostly too high, most of all in the magnets Fe and FeSn, at 1.7 and 2.6 times the measured."}, "notes": ["BoltzTraP2 interpolated the bands from 1080 irreducible k-points. The sums over the Fermi surface are at 300 K, without spin–orbit coupling. The plasma frequency is Drude's, unscreened. All electrons are taken to have one mean free path λ, which isn't calculated. Correlations that make electrons heavier are left out."], "values": {"plasma_frequency_eV": 5.26, "rms_fermi_velocity_1e5_m_per_s": 3.99, "resistivity_times_mean_free_path_1e-16_ohm_m2": 8.45, "lowest_plasma_frequency_eV": 5.22, "highest_plasma_frequency_eV": 5.32, "resistivity_times_mean_free_path_along_best_axis_1e-16_ohm_m2": 8.4, "resistivity_times_mean_free_path_along_worst_axis_1e-16_ohm_m2": 8.47}, "structure": {"cell": {"a": 5.46, "c": 3.863}, "sites": [["Pd", "2e", 0, 0.5, 0.5], ["Pd", "4j", 0.2505, 0.2505, 0], ["Cu", "1b", 0, 0, 0.5], ["Ga", "1d", 0.5, 0.5, 0.5]], "relaxed_in": "r²SCAN", "starting_structure": "a calculated one from the Alexandria database"}, "ground_state": {"method": "r²SCAN", "program": "dft", "energy_above_hull_meV_per_atom": 49, "magnetic_order": "none"}, "notes_on_the_results": {"notes": ["The plasma frequency is 5.22 eV in the ab plane and 5.32 along c, with a root mean square of 5.26. On their own k-mesh, these sums have 0.95 states per eV and atom at the Fermi level.", "The resistivity times λ is 8.47 × 10⁻¹⁶ Ω m² in the ab plane and 8.40 along c, with a harmonic mean of 8.45."]}, "run_times": {"this_property": ["r²SCAN single point with band energies, 2 runs (8 atoms, 350 k-points): 17 s (bands at 74 k-points) and 24 s (bands at 180 k-points) on 4 vCPUs (AMD EPYC).", "r²SCAN single point with band energies, 6 runs (8 atoms, 350 k-points): from 10 s (bands at 420 k-points) to 15 s (bands at 320 k-points) on 16 vCPUs (AMD EPYC), summing to 75 s.", "BoltzTraP2, band interpolation and Boltzmann transport, 4 runs (8 atoms, 8 bands): from 10 s (74 irreducible k-points) to 21 s (1,080 irreducible k-points) on 4 vCPUs (Intel Xeon), summing to 54 s.", "Together these used 26 vCPU-minutes."]}}